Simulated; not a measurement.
{"material": "amorphous SiO₂/largely crystalline HfO₂ with an oxide layer of 75% Yb and 25% Be", "family": "dipole layers between amorphous silica and largely crystalline hafnia", "design": {"dopant": "Be", "codopant": "Yb", "share": 75}, "added_cations_1e14_per_cm2": {"Be": 1.81, "Yb": 5.44}, "method": "Learned potentials made this structure. NEP89 quenched the two films, and PET-MAD relaxed them, and then, with every mass set to 25 u, melted the middle of the stack at 5000 K, held it at 3200 K for 4.5 ps, cooled it to 1400 K in 9 ps and then to 100 K, and relaxed it. r²SCAN in VASP at 420 eV (PAW, Γ point, dipole correction) then relaxed it for up to 12 steps, towards 0.12 eV/Å. Atoms tagged 0 stayed where the potentials put them, and those tagged 2 moved as one body. A threshold shift is the vacuum step of a blank, which is the same stack with a layer of HfO₂, less this stack's. The learned potential is poor for open 4f shells, so it melted Lu in place of Yb, and only the DFT relaxation tells the two apart. There Yb is trivalent, with its 4f electrons held in the core, so their levels are left out of the gap. Our DFT code has no PAW file of Eu, Gd or Yb with 4f in the core, so VASP calculated these cells. The undoped ones are our DFT code's.", "check_against_measurements": "This method missed its check: for six elements, differences between mean shifts were 0.32 V off, where 0.25 was allowed and predicting no change gives 0.44. That supports a large change's direction, and not its size. The other quantities are unchecked. No measured shift was compared for Be. No measured shift was compared for Yb.", "limits": "There is no silicon channel, gate metal or fixed charge, and the layer was put at the interface by hand. The potentials have no explicit long-range electrostatics. PET-MAD's energies favour large dipoles more than r²SCAN's do, so it probably exaggerates differences between layers. The slab's free faces can set its gap. The melt's height is fixed by an assumed volume for each oxide, which the added thickness mostly repeats.", "note": "This is one small glass. Its step scatters from glass to glass by 0.6 to 1.2 V, depending on the layer, so only the mean of many is a prediction. A state's shares are of its weight inside VASP's PAW spheres, and another division would give other shares.", "zero_of_the_shifts": "The blank only adds HfO₂ to HfO₂, which should shift nothing, yet its vacuum step lies 0.26 ± 0.05 V from that of the stack with no layer, for an unknown cause. So the zero of these shifts is unsure by about that much, and those from the blank were mostly more negative than the measured ones.", "threshold_shift_of_all_cells_V": {"mean": -0.31, "standard_error": 0.082, "cells": 125, "mean_from_the_stack_with_no_layer": -0.051}, "r2SCAN": {"vacuum_step_hafnia_less_silica_eV": -0.442, "slab_gap_eV": 4.181, "highest_filled_state_shares": {"O": 0.9, "Si": 0.0, "Hf": 0.05, "Yb": 0.05, "Be": 0.0}, "lowest_empty_state_shares": {"O": 0.18, "Si": 0.0, "Hf": 0.78, "Yb": 0.04, "Be": 0.0}, "threshold_shift_V": -0.523, "largest_force_left_eV_per_angstrom": 0.774, "dopants": {"Be": {"effective_coordination_number": 3.06, "oxygen_bond_angstrom": 1.573, "share_of_its_oxygens_on_Si": 1.0, "share_of_its_oxygens_on_Hf": 0.0}, "Yb": {"effective_coordination_number": 5.94, "oxygen_bond_angstrom": 2.209, "share_of_its_oxygens_on_Si": 0.39, "share_of_its_oxygens_on_Hf": 0.71}}, "Si_O_Si_bridges": 41, "oxygens_on_one_Si": 14, "O_O_bonds": 0}, "HSE06_on_that_structure": {"slab_gap_eV": 5.23}, "structure_from_the_learned_potentials": {"cell_angstrom": [10.5, 10.5, 28.0], "elements": "O Si Si Si O O O Si O O O O O O O Si O O Si Si O O Si O O Si O O Si O Si O Si O Si O O O Si O O O O O Si Si O O O Si O O O O Si O O Si O O O O O Si O Si O Si Si Si O O O O Hf O O O Hf Hf O Hf O Hf Hf O O Hf O O O O Hf O O O O Hf Hf O O O Hf O O Hf O O O O Hf O Hf Hf O O Hf Hf Hf O O O O O O O O O Hf O O Hf Hf Hf Hf O O O O Hf O O O O O O Yb Yb Yb Be Be O O O O O O O O Yb Yb Yb O", "tags": "0001010110010101001110110111000101111000000100001001010101111010110001011212121111122222121211121222222211212221121212112122121111212212112221111111111111111111111", "positions_angstrom": [[7.743, 0.365, 5.471], [9.655, 6.299, 8.09], [7.18, 1.645, 6.346], [8.328, 5.944, 11.027], [1.966, 5.513, 5.673], [2.668, 3.957, 9.58], [10.245, 7.582, 7.305], [2.134, 9.176, 10.261], [10.239, 5.9, 14.312], [6.762, 8.245, 5.277], [7.498, 1.3, 7.924], [0.706, 0.344, 13.172], [8.402, 5.485, 7.439], [3.724, 7.395, 14.484], [0.429, 5.288, 8.011], [4.886, 3.014, 13.293], [3.124, 0.401, 6.698], [3.268, 7.054, 7.435], [9.443, 7.158, 13.738], [1.34, 3.77, 10.494], [8.869, 6.88, 12.253], [9.973, 4.476, 5.72], [3.971, 7.019, 10.909], [4.664, 8.056, 11.928], [5.882, 6.712, 7.264], [10.487, 9.611, 12.391], [7.785, 1.867, 11.97], [7.238, 10.34, 10.088], [1.796, 0.036, 7.567], [5.55, 1.588, 6.147], [4.544, 6.226, 8.022], [2.995, 10.239, 11.087], [3.195, 3.532, 8.114], [9.152, 6.426, 9.667], [7.813, 3.426, 12.542], [8.296, 3.665, 14.05], [6.741, 6.011, 11.035], [1.057, 1.199, 8.462], [6.973, 10.341, 8.473], [4.412, 6.795, 5.137], [4.245, 4.676, 7.64], [9.366, 8.758, 5.285], [4.045, 2.17, 8.223], [4.091, 5.614, 11.752], [7.913, 9.271, 5.866], [8.308, 4.665, 6.042], [7.144, 5.593, 5.238], [2.264, 9.379, 8.613], [0.017, 3.388, 9.604], [2.872, 6.86, 5.858], [5.365, 10.351, 8.115], [4.71, 6.69, 9.531], [7.734, 9.245, 7.514], [2.514, 7.617, 10.553], [6.051, 6.814, 5.652], [9.523, 0.977, 10.144], [7.751, 3.126, 6.016], [8.278, 0.606, 11.076], [3.466, 3.288, 12.556], [0.596, 9.323, 10.92], [8.84, 10.033, 12.221], [1.903, 3.441, 7.102], [8.605, 4.355, 11.481], [0.908, 4.65, 6.579], [1.47, 4.774, 11.695], [4.996, 7.776, 13.503], [0.64, 10.018, 6.596], [0.274, 8.526, 6.105], [4.538, 0.976, 7.265], [0.319, 1.79, 9.738], [1.712, 7.989, 5.467], [4.845, 3.448, 14.856], [8.344, 7.72, 14.827], [2.5, 5.72, 21.041], [5.006, 2.28, 18.832], [10.474, 2.225, 20.835], [9.146, 4.032, 19.043], [2.501, 9.221, 21.044], [0.586, 1.068, 15.217], [10.246, 5.749, 18.584], [6.148, 5.26, 17.166], [4.806, 6.107, 18.624], [6.421, 3.818, 19.319], [3.967, 9.219, 22.442], [6.631, 0.476, 21.34], [7.746, 2.228, 21.042], [5.219, 5.726, 20.858], [6.631, 7.474, 21.34], [3.68, 2.294, 17.108], [5.262, 0.473, 22.814], [9.295, 0.348, 18.438], [8.077, 3.976, 22.859], [5.355, 9.333, 18.598], [4.312, 10.033, 16.724], [1.206, 3.87, 19.162], [7.744, 9.226, 21.045], [8.932, 2.556, 16.977], [3.967, 2.219, 22.442], [9.224, 2.224, 22.423], [0.016, 7.475, 22.789], [8.076, 0.477, 22.857], [10.472, 5.724, 20.835], [3.966, 5.72, 22.44], [5.218, 9.225, 20.859], [6.364, 7.438, 19.139], [10.251, 2.185, 18.712], [2.819, 7.469, 22.858], [6.537, 0.596, 19.106], [2.819, 3.97, 22.858], [5.262, 7.471, 22.815], [1.387, 0.47, 21.323], [5.82, 6.313, 13.573], [4.737, 1.252, 15.546], [1.387, 3.969, 21.32], [1.113, 0.484, 19.267], [2.818, 0.469, 22.863], [9.801, 4.319, 15.337], [9.224, 5.723, 22.422], [7.562, 3.907, 17.724], [8.686, 5.365, 16.808], [0.017, 3.971, 22.791], [7.042, 9.352, 17.253], [0.014, 0.474, 22.79], [5.262, 3.973, 22.816], [5.278, 7.403, 16.683], [5.22, 2.226, 20.859], [0.449, 2.87, 14.615], [6.269, 2.292, 17.187], [7.738, 0.718, 17.127], [1.042, 7.336, 19.187], [2.502, 2.218, 21.044], [2.403, 3.927, 17.539], [1.386, 7.471, 21.32], [9.223, 9.224, 22.422], [0.045, 9.088, 18.672], [7.746, 5.725, 21.043], [6.664, 0.734, 15.319], [1.073, 2.04, 17.123], [8.077, 7.474, 22.857], [6.631, 3.975, 21.341], [10.472, 9.224, 20.835], [4.044, 0.483, 19.124], [9.282, 0.202, 15.571], [5.826, 9.028, 13.994], [1.347, 9.276, 17.095], [3.305, 5.678, 16.909], [7.461, 7.288, 16.94], [3.188, 8.017, 16.509], [4.915, 5.609, 15.428], [5.792, 5.547, 12.147], [2.946, 4.659, 12.064], [3.8, 7.88, 18.65], [4.84, 1.395, 13.394], [1.403, 2.108, 10.984], [0.679, 4.945, 16.908], [9.252, 7.556, 18.194], [3.903, 4.139, 18.888], [2.66, 0.854, 14.945], [10.463, 8.426, 13.478], [7.72, 9.747, 14.269], [2.71, 1.117, 12.583], [2.538, 0.478, 17.705], [6.132, 3.791, 12.509]]}, "structure_after_r2SCAN": {"cell_angstrom": [10.5, 10.5, 28.0], "elements": "O Si Si Si O O O Si O O O O O O O Si O O Si Si O O Si O O Si O O Si O Si O Si O Si O O O Si O O O O O Si Si O O O Si O O O O Si O O Si O O O O O Si O Si O Si Si Si O O O O Hf O O O Hf Hf O Hf O Hf Hf O O Hf O O O O Hf O O O O Hf Hf O O O Hf O O Hf O O O O Hf O Hf Hf O O Hf Hf Hf O O O O O O O O O Hf O O Hf Hf Hf Hf O O O O Hf O O O O O O Yb Yb Yb Be Be O O O O O O O O Yb Yb Yb O", "tags": "0001010110010101001110110111000101111000000100001001010101111010110001011212121111122222121211121222222211212221121212112122121111212212112221111111111111111111111", "positions_angstrom": [[7.743, 0.365, 5.471], [9.655, 6.299, 8.09], [7.18, 1.645, 6.346], [8.425, 5.797, 10.946], [1.966, 5.513, 5.673], [2.698, 3.974, 9.575], [10.245, 7.582, 7.305], [2.166, 9.105, 10.23], [10.729, 5.669, 14.055], [6.762, 8.245, 5.277], [7.498, 1.3, 7.924], [0.887, 0.166, 13.028], [8.402, 5.485, 7.439], [4.054, 7.143, 14.519], [0.429, 5.288, 8.011], [5.056, 2.92, 13.248], [3.124, 0.401, 6.698], [3.268, 7.054, 7.435], [9.78, 6.856, 13.578], [1.41, 3.739, 10.531], [9.017, 6.656, 12.185], [9.973, 4.476, 5.72], [4.007, 6.974, 10.912], [4.686, 8.04, 11.913], [5.882, 6.712, 7.264], [10.584, 9.473, 12.298], [7.887, 1.764, 12.004], [7.282, 10.311, 10.08], [1.796, 0.036, 7.567], [5.55, 1.588, 6.147], [4.544, 6.226, 8.022], [3.034, 10.164, 11.042], [3.195, 3.532, 8.114], [9.226, 6.408, 9.649], [8.007, 3.323, 12.536], [8.682, 3.546, 13.98], [6.846, 5.885, 10.859], [1.057, 1.199, 8.462], [6.973, 10.341, 8.473], [4.412, 6.795, 5.137], [4.245, 4.676, 7.64], [9.366, 8.758, 5.285], [4.045, 2.17, 8.223], [4.223, 5.573, 11.749], [7.913, 9.271, 5.866], [8.308, 4.665, 6.042], [7.144, 5.593, 5.238], [2.264, 9.379, 8.613], [0.072, 3.383, 9.646], [2.872, 6.86, 5.858], [5.365, 10.351, 8.115], [4.738, 6.685, 9.523], [7.734, 9.245, 7.514], [2.545, 7.545, 10.541], [6.051, 6.814, 5.652], [9.587, 0.934, 10.184], [7.751, 3.126, 6.016], [8.346, 0.507, 11.105], [3.679, 3.191, 12.429], [0.61, 9.213, 10.794], [8.938, 9.886, 12.19], [1.903, 3.441, 7.102], [8.712, 4.22, 11.391], [0.908, 4.65, 6.579], [1.617, 4.701, 11.752], [5.141, 7.717, 13.444], [0.64, 10.018, 6.596], [0.274, 8.526, 6.105], [4.538, 0.976, 7.265], [0.352, 1.777, 9.76], [1.712, 7.989, 5.467], [4.98, 3.411, 14.767], [8.681, 7.266, 14.714], [3.302, 5.349, 20.679], [5.77, 1.85, 18.477], [11.275, 1.854, 20.473], [9.93, 3.647, 18.751], [3.303, 8.85, 20.682], [0.946, 0.797, 15.07], [11.055, 5.369, 18.242], [6.938, 4.949, 16.841], [5.594, 5.65, 18.388], [7.131, 3.589, 18.996], [4.768, 8.848, 22.08], [7.433, 0.105, 20.978], [8.548, 1.857, 20.68], [6.02, 5.355, 20.496], [7.433, 7.103, 20.978], [4.476, 1.746, 16.719], [6.063, 0.102, 22.452], [10.016, 0.046, 18.102], [8.879, 3.605, 22.496], [5.996, 8.875, 18.23], [4.801, 9.456, 16.432], [1.989, 3.524, 18.789], [8.545, 8.855, 20.683], [9.754, 2.248, 16.586], [4.768, 1.848, 22.08], [10.025, 1.854, 22.06], [0.817, 7.104, 22.427], [8.877, 0.106, 22.495], [11.274, 5.353, 20.473], [4.767, 5.349, 22.078], [6.02, 8.854, 20.497], [7.152, 7.069, 18.836], [11.022, 1.868, 18.403], [3.62, 7.098, 22.496], [7.282, 0.122, 18.746], [3.62, 3.599, 22.496], [6.064, 7.1, 22.453], [2.188, 0.099, 20.961], [6.164, 6.403, 13.357], [5.142, 0.465, 15.08], [2.188, 3.598, 20.958], [1.816, 0.135, 18.951], [3.62, 0.098, 22.501], [10.46, 4.036, 15.07], [10.025, 5.352, 22.06], [8.34, 3.604, 17.459], [9.508, 5.085, 16.619], [0.819, 3.6, 22.429], [7.699, 9.016, 16.733], [0.816, 0.103, 22.428], [6.064, 3.602, 22.454], [5.91, 7.104, 16.584], [6.021, 1.855, 20.497], [1.002, 2.556, 14.261], [7.176, 2.026, 17.053], [8.404, 0.404, 16.904], [1.84, 6.968, 18.749], [3.303, 1.847, 20.682], [3.219, 3.487, 17.118], [2.188, 7.1, 20.958], [10.024, 8.853, 22.06], [0.681, 8.747, 18.386], [8.547, 5.354, 20.681], [7.109, 0.542, 15.138], [1.812, 1.712, 16.814], [8.878, 7.103, 22.495], [7.433, 3.604, 20.979], [11.273, 8.853, 20.473], [4.792, 0.064, 18.758], [9.724, -0.172, 15.286], [5.833, 9.105, 13.919], [1.902, 8.924, 16.816], [4.043, 5.313, 16.773], [8.168, 6.9, 16.833], [3.604, 7.484, 16.598], [5.6, 5.439, 15.222], [5.953, 5.511, 12.022], [3.11, 4.574, 12.06], [4.548, 7.404, 18.578], [5.06, 1.297, 13.195], [1.484, 2.07, 10.964], [1.465, 4.56, 16.526], [9.97, 7.202, 18.01], [4.658, 3.624, 18.514], [2.97, 0.401, 14.693], [10.632, 8.232, 13.313], [7.984, 9.29, 14.327], [2.841, 1.069, 12.493], [3.193, 0.096, 17.395], [6.344, 3.755, 12.554]]}, "run_times": ["melt and quench of 2 cells with the learned potential PET-MAD, 64 runs (163 atoms): 3,358 to 9,322 s each on 4 vCPUs (AMD EPYC).", "r²SCAN relaxation in VASP, 128 runs (163 atoms): 1,114 to 22,033 s each on 16 vCPUs (AMD EPYC, Intel Xeon).", "HSE06 single point in VASP, 4 runs (163 atoms): 1,211 to 2,397 s each on 16 vCPUs (AMD EPYC, Intel Xeon)."]}